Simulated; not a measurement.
{"formula": "Sr4Hf3O10", "space_group": "I4/mmm", "property": "band gap", "method": {"name": "HSE06, without phonons or spin–orbit coupling, but for the values that name the coupling", "program": "dft"}, "notes": ["The change that spin–orbit coupling makes to the gap is from HSE06 made self-consistent with it.", "Coordinates of k are in the reciprocal axes of the conventional cell."], "caution": "The crystal's structure or ground state is in some doubt; see the notes after the results.", "values": {"band_gap_eV": 5.29, "gap_type": "indirect", "valence_top_at": "zone-boundary point k = (0.5, 0.5, 0)", "conduction_bottom_at": "Γ", "least_direct_gap_eV": 5.52, "least_direct_gap_at": "Γ", "band_gap_with_spin_orbit_eV": 5.27, "least_direct_gap_with_spin_orbit_eV": 5.43}, "structure": {"cell": {"a": 4.112, "c": 29.123}, "sites": [["Sr", "4e", 0, 0, 0.2957], ["Sr", "4e", 0, 0, 0.4303], ["Hf", "2a", 0, 0, 0], ["Hf", "4e", 0, 0, 0.1424], ["O", "4c", 0, 0.5, 0], ["O", "4e", 0, 0, 0.0708], ["O", "4e", 0, 0, 0.2132], ["O", "8g", 0, 0.5, 0.1409]], "relaxed_in": "r²SCAN", "starting_structure": "a calculated one from the Materials Cloud three-dimensional crystals database, as copied in the data set Massive Atomic Diversity"}, "ground_state": {"method": "r²SCAN", "program": "dft", "energy_above_hull_meV_per_atom": 30, "band_gap_eV": 4.3, "band_gap_with_spin_orbit_eV": 4.27, "magnetic_order": "none"}, "notes_on_the_results": {"notes": ["The remaining notes are on the crystal's structure and ground state.", "Another structure of this formula, one from the Materials Project in space group Cmce, lies 20 meV per atom below the crystal."], "on_the_method": {"known_error": "In our tests on crystals other than halides to which it gave 4 to 6 eV, HSE06 missed 14 measured band gaps by 0.4 eV on average, nearly always too narrow, and 28 edges of absorption by as much, either way."}}, "run_times": {"this_property": ["HSE06 single point with band energies (17 atoms, 25 k-points, bands at 1 k-point): 28 s on 16 vCPUs (AMD EPYC).", "HSE06+SOC single point with band energies (17 atoms, 25 k-points, bands at 1 k-point): 2.4 min on 32 vCPUs (AMD EPYC).", "Together these used 84 vCPU-minutes."]}}